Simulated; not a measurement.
{"formula": "SrNi4Sn6", "space_group": "I-42m", "property": "optical response and colour of a metal", "method": {"name": "r²SCAN", "program": "dft", "known_error": "In our tests on 21 metals, its reflectance near 633 nm missed the measured one by 4 percentage points in the median, but by 19 to 28 in copper, TiN and AuAl₂, and in an earlier test by 38 in VN."}, "notes": ["The spectrum is that of independent particles, without local fields or spin–orbit coupling. The free electrons' damping isn't calculated, but taken as 0.1 eV. The transitions between bands are smeared by 0.1 eV, and their lifetimes, which would smooth peaks and dips, are left out.", "A reflectance is a flat surface's at normal incidence, and the colour is that of its mirror reflection in daylight. They and ε are means over polarisations. The film is free-standing and has that mean ε, and the sunlight is AM1.5G. The sphere is far smaller than the wavelength, and a value for a range is a mean over photon energy.", "The lowest plasmon is taken as the first energy at which ε₁ rises through zero with an ε₂ under 2, or under 5 if that zero is sharp. The strongest peak of energy loss can lie far higher. Over 8 eV ε₁ often grazes zero, so the plasmon can be many eV wide, and another zero could have counted. Its energy hasn't been tested against measurement."], "values": {"unscreened_plasma_energy_of_free_electrons_eV": 3.73, "least_unscreened_plasma_energy_over_polarisations_eV": 3.46, "polarisation_of_plasmon_and_onset": "across c", "lowest_plasmon_eV": 14.06, "interband_onset_eV": null, "reflectance_percent": {"450 nm": 56, "550 nm": 55, "633 nm": 55, "650 nm": 55}, "permittivity_at_633_nm": {"ε1": 2.0, "ε2": 23}, "interband_ε2": {"0.5 eV": 103, "0.75 eV": 42, "1 eV": 23, "1.25 eV": 18, "1.5 eV": 19, "2 eV": 23, "3 eV": 15, "5 eV": 6.9}, "colour_CIELAB": {"L*": 79, "a*": -1, "b*": 0, "C*": 1}, "sunlight_absorbed_by_an_opaque_piece_percent": 40, "daylight_through_a_10_nm_film_percent": 20, "width_of_hyperbolic_range_eV": 0.0, "absorption_of_a_small_sphere_in_water_um2_per_um3": {"400 to 700 nm": 13, "700 to 1350 nm": 6.2}, "mean_interband_ε2_from_800_to_2500_nm": 33}, "structure": {"cell": {"a": 6.819, "c": 9.433}, "sites": [["Sr", "2a", 0, 0, 0], ["Ni", "8i", 0.161, 0.161, 0.416], ["Sn", "4c", 0, 0.5, 0], ["Sn", "8i", 0.1886, 0.1886, 0.699]], "relaxed_in": "r²SCAN", "starting_structure": "a calculated one from the Open Quantum Materials Database"}, "ground_state": {"method": "r²SCAN", "program": "dft", "energy_above_hull_meV_per_atom": 95, "magnetic_order": "none"}, "notes_on_the_results": {"notes": ["The free electrons' plasma energy is 3.73 eV (3.9 across c and 3.5 along c). The plasmon is given for light polarised across c, where the crystal conducts best. That polarisation's ε₁ first rises through zero at 1.39 eV, but with an ε₂ of 19 that is too damped to count as a plasmon. The lowest zero that is sharp, or has little loss, is the plasmon at 14.06 eV.", "Up to 8 eV, the mean ε₂ of the transitions between bands has a local peak of 23 at 1.9 eV. For light polarised across c, the ε₂ of the transitions between bands is already over 1 at 0.3 eV, the lowest energy that is looked at, so no onset is given. A clear window, in which it stays under 1 just above the plasmon, is looked for only where the plasmon lies under 5 eV.", "At 633 nm, depending on the polarisation, it reflects 57% across c and 52% along c, a contrast of 4 points by the unrounded values.", "The absorption of a small sphere of it in water has no strong, clear peak between 0.5 and 5 eV, but rises to 75 μm² per μm³ by 5 eV. The sphere's plasmon needs ε₁ near −3.5 and a small ε₂.", "From 1.97 eV to 3.01 eV, ε₁ is negative for one polarisation and positive for another, and that is the widest of several such stretches. But to count as hyperbolic it has to be larger in size than ε₂ in both, and no such range is 0.05 eV wide. Within that stretch it comes nearest at 2.68 eV, where ε is −5.2 + 18i across c and 2.4 + 19i along c."]}, "run_times": {"this_property": ["r²SCAN single point with independent-particle optics (11 atoms, 7×7×7 k-mesh, 173 bands, k·p interpolation between the k-points): 3.1 min on 4 vCPUs (Intel Xeon)."]}}